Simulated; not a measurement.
{"material": "PdCoO₂ on AlN(0001)", "family": "contacts to nitride semiconductors", "design": {"semiconductor": "AlN", "face": "(0001)", "contact": "PdCoO2"}, "name": "PdCoO₂ on AlN(0001)", "semiconductor": "AlN", "semiconductor_face": "(0001)", "contact": "PdCoO2", "contact_structure": "delafossite", "contact_space_group": "R-3m", "spin": "none, so any magnetic order is left out", "terminating_element": null, "segregated_element": null, "method": "Periodic cells of alternating semiconductor and contact, each with two interfaces and its own orientation of the contact, which takes the strain. The learned potential PET-MAD chose each cell's endings and arrangement. Our DFT code then relaxed all but the semiconductor's middle in r²SCAN (PAW, 480 eV). A barrier joins r²SCAN's Fermi level to the bulk's HSE06 band edges through the electrostatic potential in that middle, with spin–orbit coupling in the valence edge. It is the named face's, and the interface energy is the mean of that face's and the opposite one's. The interface energy is against the bulk semiconductor and the strained contact, whose strain energy is the learned potential's, at the chemical potentials given, which are in the middle of any range that is left free, and against the pure element for any added atoms. That with no reservoir has each cell at the potentials that favour it least, of those that the two crystals allow. A relaxation has settled once its forces are under 0.12 eV/Å and the next step promises under 0.03 eV, or once they are under 0.35 eV/Å and two steps have gained under 0.03 eV.", "check_against_measurements": {"summary": "This method failed its comparison with measurements on such contacts. Against published electron barriers of 13 contacts on GaN and AlN, it was 1.16 eV off (root mean square), though studies of n-type and p-type layers differ by more than that among themselves. Within one study, the difference between two contacts was 1.00 eV off, which is worse than the 0.42 eV of predicting none. AlGaN₂, BN, most compounds and interface energies are unchecked. That comparison came before the search was made to favour stoichiometric faces, and a rerun of most of its cases was still worse than predicting none. The calculated gaps of GaN and AlN are 3.15 and 5.61 eV, against a measured 3.43 (Liu et al., MRS Proceedings) and 6.02 (Physical Review B 82, 075208, 2010). So these values are this method's, and aren't known to be a real contact's.", "properties": {}}, "notes": ["on this polar face the barrier is rough, as the potential's slope in the semiconductor's middle is followed in a straight line to the face", "every interface is clean and at 0 K; the search lets the outer 3 to 4 Å of each crystal mix, which for a reactive metal can take up most or all of the contact, as that may be only 11 Å thick", "the search is short and can miss the lowest arrangement, and the barriers have no image lowering or band bending", "the k-mesh is shifted to leave out the zone's centre, so states at a band's very edge aren't sampled; a negative barrier means that the Fermi level lies in the band, and its size is rough", "VASP supplied the band edges' small steps from the k-mesh to the true extrema, and the spin–orbit shift", "in choosing the cells, any more or less N than a stoichiometric face has was priced at whichever end of the semiconductor's range of chemical potentials favours it least", "the search could add or remove outer atoms, so the element that meets the contact needn't be the one that usually ends this face"], "caution": "Some of these results are doubtful; see the notes after them.", "electron_barrier_eV": 3.64, "hole_barrier_eV": 1.97, "hse06_band_gap_eV": 5.61, "interface_energy_J_per_m2": -3.71, "interface_energy_with_no_reservoir_J_per_m2": -0.11, "values_are": "means over the cells", "cells_without_a_result": 0, "barrier_standard_error_eV": 0.19, "barrier_standard_error_is": "from the 0.27 eV by which such a contact's cells usually scatter", "chemical_potentials_against_the_elements_eV": {"Al": -1.63, "N": -1.63, "Pd": -1.44, "Co": -1.44, "O": -0.72}, "cells": [{"contact_face": "(0001)", "contact_strains_percent": [-3.1, -3.1], "area_angstrom2": 58.5, "formula": "Al70Co18N63O45Pd18", "electron_barrier_eV": 3.5, "hole_barrier_eV": 2.11, "interface_energy_J_per_m2": -3.56, "rough_electron_barrier_at_the_opposite_face_eV": 2.08, "k_mesh": [4, 4, 1], "largest_force_eV_per_angstrom": 0.057, "relaxation_settled": true, "thickest_mixed_layer_angstrom": 0.0, "contact_atoms": 81, "contact_atoms_over_3.6_angstrom_from_the_semiconductors": 45, "structure_from_the_learned_potential": {"lattice_angstrom": [[-1.553, 8.069, 0.0], [-6.212, -5.38, 0.0], [-2.09, 1.791, 36.879]], "species": ["Pd", "Pd", "Pd", "Pd", "Pd", "Pd", "Pd", "Pd", "Pd", "O", "O", "O", "O", "O", "O", "O", "O", "O", "Al", "Al", "Al", "Al", "Al", "Al", "Al", "N", "N", "N", "N", "N", "N", "N", "Al", "Al", "Al", "Al", "Al", "Al", "Al", "N", "N", "N", "N", "N", "N", "N", "Al", "Al", "Al", "Al", "Al", "Al", "Al", "N", "N", "N", "N", "N", "N", "N", "Al", "Al", "Al", "Al", "Al", "Al", "Al", "N", "N", "N", "N", "N", "N", "N", "Al", "Al", "Al", "Al", "Al", "Al", "Al", "N", "N", "N", "N", "N", "N", "N", "Al", "Al", "Al", "Al", "Al", "Al", "Al", "N", "N", "N", "N", "N", "N", "N", "Al", "Al", "Al", "Al", "Al", "Al", "Al", "N", "N", "N", "N", "N", "N", "N", "Al", "Al", "Al", "Al", "Al", "Al", "Al", "N", "N", "N", "N", "N", "N", "N", "Al", "Al", "Al", "Al", "Al", "Al", "Al", "N", "N", "N", "N", "N", "N", "N", "Al", "Al", "Al", "Al", "Al", "Al", "Al", "O", "O", "O", "O", "O", "O", "O", "O", "O", "Co", "Co", "Co", "Co", "Co", "Co", "Co", "Co", "Co", "O", "O", "O", "O", "O", "O", "O", "O", "O", "Pd", "Pd", "Pd", "Pd", "Pd", "Pd", "Pd", "Pd", "Pd", "O", "O", "O", "O", "O", "O", "O", "O", "O", "Co", "Co", "Co", "Co", "Co", "Co", "Co", "Co", "Co", "O", "O", "O", "O", "O", "O", "O", "O", "O"], "cartesian_positions_angstrom": [[-1.494, 6.773, -14.823], [-5.117, 0.695, -14.823], [-5.806, 3.286, -14.82], [-0.462, 1.581, -14.802], [-3.051, 2.298, -14.797], [-1.136, 4.183, -14.801], [-2.4, -0.38, -14.781], [-4.68, -1.894, -14.782], [-3.781, 4.958, -14.778], [-1.314, 6.499, -12.691], [-6.134, 3.261, -12.69], [-4.975, 0.985, -12.691], [-4.24, 4.642, -12.656], [-4.727, -1.346, -12.658], [-1.902, -0.618, -12.655], [-6.455, -3.542, -12.636], [-2.943, 1.975, -12.633], [-1.473, 4.245, -12.637], [-4.567, -3.046, -12.198], [-6.246, -0.119, -12.199], [-4.543, 2.713, -12.197], [-3.457, 0.091, -12.196], [-0.084, 0.082, -12.199], [-2.847, 5.631, -12.197], [-1.553, 2.686, -11.929], [-4.64, -2.768, -10.314], [-4.628, 2.699, -10.313], [-6.217, -0.036, -10.314], [-3.182, 0.017, -10.312], [-3.05, 5.432, -10.313], [-0.027, 0.017, -10.314], [-1.553, 2.687, -10.134], [-6.212, 1.791, -9.714], [-4.608, 4.49, -9.688], [-4.677, -0.95, -9.687], [-1.588, -0.86, -9.687], [-6.183, -3.61, -9.616], [-1.55, 4.516, -9.615], [-3.139, 1.775, -9.615], [-6.211, 1.791, -7.812], [-4.641, 4.486, -7.793], [-4.664, -0.915, -7.792], [-1.565, -0.886, -7.793], [-6.2, -3.595, -7.748], [-1.553, 4.495, -7.748], [-3.117, 1.785, -7.747], [-4.667, 2.694, -7.172], [-1.553, 8.058, -7.172], [-6.203, 0.003, -7.172], [-4.646, -2.697, -7.164], [-1.553, 2.688, -7.165], [-3.107, 5.392, -7.164], [-3.117, -0.009, -7.164], [-4.655, -2.692, -5.275], [-6.207, 0.002, -5.28], [-3.108, -0.004, -5.275], [-4.664, 2.691, -5.28], [0.0, -0.007, -5.28], [-1.553, 2.688, -5.274], [-3.107, 5.382, -5.275], [-6.212, -3.59, -4.679], [-1.552, 4.483, -4.679], [-4.659, -0.899, -4.673], [-6.212, 1.792, -4.674], [-1.554, -0.897, -4.673], [-3.108, 1.793, -4.679], [-4.658, 4.482, -4.673], [-6.212, -3.586, -2.781], [-1.553, 4.483, -2.781], [-4.659, -0.897, -2.781], [-6.212, 1.793, -2.781], [-1.553, -0.897, -2.781], [-3.106, 1.793, -2.781], [-4.659, 4.483, -2.781], [-4.659, -2.69, -2.193], [-6.212, 0.0, -2.193], [-3.106, 0.0, -2.193], [-4.659, 2.69, -2.193], [0.0, 0.0, -2.193], [-1.553, 2.69, -2.193], [-3.106, 5.38, -2.193], [-4.659, -2.69, -0.294], [-6.212, 0.0, -0.294], [-3.106, 0.0, -0.294], [-4.659, 2.69, -0.294], [0.0, 0.0, -0.294], [-1.553, 2.69, -0.294], [-3.106, 5.38, -0.294], [-6.212, -3.586, 0.294], [-1.553, 4.483, 0.294], [-4.659, -0.897, 0.294], [-6.212, 1.793, 0.294], [-1.553, -0.897, 0.294], [-3.106, 1.793, 0.294], [-4.659, 4.483, 0.294], [-6.212, -3.586, 2.193], [-1.553, 4.483, 2.193], [-4.659, -0.897, 2.193], [-6.212, 1.793, 2.193], [-1.553, -0.897, 2.193], [-3.106, 1.793, 2.193], [-4.659, 4.483, 2.193], [-4.659, -2.69, 2.781], [-6.212, 0.0, 2.781], [-3.106, 0.0, 2.781], [-4.659, 2.69, 2.781], [0.0, 0.0, 2.781], [-1.553, 2.69, 2.781], [-3.106, 5.38, 2.781], [-4.659, -2.69, 4.681], [-6.212, 0.001, 4.681], [-3.11, -0.001, 4.683], [-4.659, 2.694, 4.683], [-0.001, 0.0, 4.681], [-1.55, 2.688, 4.683], [-3.106, 5.379, 4.681], [-6.208, -3.588, 5.278], [-1.553, 4.483, 5.272], [-4.664, -0.899, 5.278], [-6.213, 1.794, 5.271], [-1.554, -0.897, 5.271], [-3.106, 1.793, 5.27], [-4.66, 4.488, 5.278], [-1.557, -0.896, 7.168], [-3.106, 1.794, 7.167], [-6.211, 1.798, 7.168], [-1.551, 4.482, 7.169], [-4.657, 4.496, 7.18], [-6.203, -3.592, 7.18], [-4.67, -0.899, 7.18], [-4.659, 2.7, 7.752], [-3.114, -0.003, 7.753], [-1.546, 2.687, 7.753], [-1.558, 8.06, 7.771], [-6.22, 0.011, 7.771], [-3.095, 5.384, 7.771], [-4.659, -2.688, 7.793], [-4.646, 2.711, 9.647], [-1.544, 2.67, 9.648], [-3.131, 0.005, 9.648], [-1.574, 8.038, 9.669], [-6.232, 0.036, 9.67], [-3.067, 5.382, 9.67], [-4.659, -2.688, 9.718], [-3.107, 1.795, 10.182], [-4.587, 4.489, 10.289], [-4.7, -0.833, 10.293], [-6.211, 1.848, 10.297], [-6.246, -3.649, 10.293], [-1.511, 4.457, 10.298], [-1.6, -0.918, 10.302], [-5.791, 2.598, 12.022], [-2.471, -0.924, 12.024], [-1.562, 6.279, 12.046], [-1.082, 3.714, 12.025], [-3.114, 1.797, 12.022], [-0.488, 1.032, 12.037], [-3.767, 4.454, 12.038], [-5.089, -0.096, 12.039], [-4.671, -2.686, 12.212], [-4.658, 1.466, 13.075], [-2.629, 3.297, 13.075], [-2.058, 0.624, 13.075], [-7.283, 2.401, 13.102], [-3.108, 5.952, 13.102], [-6.718, -0.276, 13.103], [-5.233, 4.152, 13.15], [-4.097, -1.216, 13.152], [-6.23, -2.927, 13.152], [-6.214, 1.215, 14.078], [-4.163, 2.945, 14.074], [-3.586, 0.314, 14.075], [-1.061, -0.596, 14.077], [-1.598, 2.129, 14.074], [-2.069, 4.771, 14.078], [-5.243, -4.173, 14.117], [-3.094, -2.443, 14.118], [-5.668, -1.446, 14.119], [-2.077, 4.778, 16.091], [-4.157, 2.973, 16.09], [-1.576, 2.104, 16.089], [-6.221, 1.201, 16.092], [-3.619, 0.302, 16.092], [-1.053, -0.6, 16.089], [-5.692, -1.478, 16.116], [-3.111, -2.411, 16.114], [-5.207, -4.18, 16.113], [-2.086, 4.781, 18.095], [-4.158, 2.989, 18.094], [-1.568, 2.093, 18.091], [-6.225, 1.194, 18.097], [-3.641, 0.294, 18.097], [-1.051, -0.602, 18.091], [-5.709, -1.494, 18.109], [-3.123, -2.392, 18.106], [-5.188, -4.183, 18.103], [-1.567, 6.273, 19.091], [-3.639, 4.481, 19.092], [-1.053, 3.586, 19.093], [-5.708, 2.689, 19.094], [-3.125, 1.792, 19.089], [-0.534, 0.895, 19.083], [-5.192, -0.001, 19.101], [-2.604, -0.899, 19.094], [-4.674, -2.688, 19.101], [-7.262, 2.39, 20.071], [-3.118, 5.976, 20.079], [-6.746, -0.298, 20.089], [-5.19, 4.183, 20.083], [-2.605, 3.284, 20.077], [-6.23, -2.99, 20.075], [-4.67, 1.494, 20.087], [-2.086, 0.597, 20.07], [-4.156, -1.196, 20.093]]}, "structure_relaxed_in_r2scan": {"lattice_angstrom": [[-1.553, 8.069, 0.0], [-6.212, -5.38, 0.0], [-2.082, 1.801, 36.91]], "species": ["Pd", "Pd", "Pd", "Pd", "Pd", "Pd", "Pd", "Pd", "Pd", "O", "O", "O", "O", "O", "O", "O", "O", "O", "Al", "Al", "Al", "Al", "Al", "Al", "Al", "N", "N", "N", "N", "N", "N", "N", "Al", "Al", "Al", "Al", "Al", "Al", "Al", "N", "N", "N", "N", "N", "N", "N", "Al", "Al", "Al", "Al", "Al", "Al", "Al", "N", "N", "N", "N", "N", "N", "N", "Al", "Al", "Al", "Al", "Al", "Al", "Al", "N", "N", "N", "N", "N", "N", "N", "Al", "Al", "Al", "Al", "Al", "Al", "Al", "N", "N", "N", "N", "N", "N", "N", "Al", "Al", "Al", "Al", "Al", "Al", "Al", "N", "N", "N", "N", "N", "N", "N", "Al", "Al", "Al", "Al", "Al", "Al", "Al", "N", "N", "N", "N", "N", "N", "N", "Al", "Al", "Al", "Al", "Al", "Al", "Al", "N", "N", "N", "N", "N", "N", "N", "Al", "Al", "Al", "Al", "Al", "Al", "Al", "N", "N", "N", "N", "N", "N", "N", "Al", "Al", "Al", "Al", "Al", "Al", "Al", "O", "O", "O", "O", "O", "O", "O", "O", "O", "Co", "Co", "Co", "Co", "Co", "Co", "Co", "Co", "Co", "O", "O", "O", "O", "O", "O", "O", "O", "O", "Pd", "Pd", "Pd", "Pd", "Pd", "Pd", "Pd", "Pd", "Pd", "O", "O", "O", "O", "O", "O", "O", "O", "O", "Co", "Co", "Co", "Co", "Co", "Co", "Co", "Co", "Co", "O", "O", "O", "O", "O", "O", "O", "O", "O"], "cartesian_positions_angstrom": [[-1.483, 6.773, -14.813], [-5.11, 0.699, -14.811], [-5.813, 3.293, -14.81], [-0.466, 1.584, -14.79], [-3.046, 2.294, -14.784], [-1.15, 4.189, -14.786], [-2.389, -0.385, -14.765], [-4.689, -1.89, -14.761], [-3.791, 4.964, -14.758], [-1.302, 6.502, -12.675], [-6.14, 3.255, -12.678], [-4.98, 0.997, -12.68], [-4.246, 4.638, -12.607], [-4.728, -1.334, -12.61], [-1.896, -0.621, -12.612], [-6.446, -3.535, -12.602], [-2.941, 1.968, -12.604], [-1.481, 4.25, -12.603], [-4.57, -3.048, -12.213], [-6.241, -0.122, -12.215], [-4.54, 2.723, -12.216], [-3.46, 0.099, -12.215], [-0.09, 0.084, -12.216], [-2.84, 5.633, -12.214], [-1.552, 2.688, -11.928], [-4.638, -2.77, -10.293], [-4.629, 2.701, -10.301], [-6.214, -0.034, -10.3], [-3.184, 0.021, -10.295], [-3.047, 5.435, -10.294], [-0.026, 0.018, -10.301], [-1.553, 2.689, -10.117], [-6.212, 1.792, -9.723], [-4.605, 4.492, -9.694], [-4.676, -0.949, -9.694], [-1.588, -0.857, -9.694], [-6.182, -3.611, -9.62], [-1.548, 4.519, -9.619], [-3.141, 1.778, -9.62], [-6.212, 1.792, -7.807], [-4.64, 4.486, -7.786], [-4.664, -0.916, -7.786], [-1.566, -0.883, -7.786], [-6.201, -3.594, -7.742], [-1.552, 4.495, -7.742], [-3.118, 1.787, -7.742], [-4.667, 2.695, -7.175], [-1.554, 8.058, -7.175], [-6.202, 0.004, -7.175], [-4.646, -2.698, -7.168], [-1.553, 2.689, -7.169], [-3.106, 5.393, -7.168], [-3.118, -0.008, -7.168], [-4.655, -2.691, -5.274], [-6.206, 0.003, -5.279], [-3.109, -0.004, -5.274], [-4.664, 2.693, -5.279], [-0.0, -0.007, -5.279], [-1.553, 2.689, -5.273], [-3.107, 5.383, -5.274], [-6.211, -3.589, -4.68], [-1.551, 4.484, -4.68], [-4.659, -0.899, -4.674], [-6.212, 1.793, -4.674], [-1.554, -0.896, -4.674], [-3.108, 1.793, -4.68], [-4.657, 4.484, -4.674], [-6.212, -3.586, -2.781], [-1.553, 4.483, -2.781], [-4.659, -0.897, -2.781], [-6.212, 1.793, -2.781], [-1.553, -0.897, -2.781], [-3.106, 1.793, -2.781], [-4.659, 4.483, -2.781], [-4.659, -2.69, -2.193], [-6.212, 0.0, -2.193], [-3.106, 0.0, -2.193], [-4.659, 2.69, -2.193], [0.0, 0.0, -2.193], [-1.553, 2.69, -2.193], [-3.106, 5.38, -2.193], [-4.659, -2.69, -0.294], [-6.212, 0.0, -0.294], [-3.106, 0.0, -0.294], [-4.659, 2.69, -0.294], [0.0, 0.0, -0.294], [-1.553, 2.69, -0.294], [-3.106, 5.38, -0.294], [-6.212, -3.586, 0.294], [-1.553, 4.483, 0.294], [-4.659, -0.897, 0.294], [-6.212, 1.793, 0.294], [-1.553, -0.897, 0.294], [-3.106, 1.793, 0.294], [-4.659, 4.483, 0.294], [-6.212, -3.586, 2.193], [-1.553, 4.483, 2.193], [-4.659, -0.897, 2.193], [-6.212, 1.793, 2.193], [-1.553, -0.897, 2.193], [-3.106, 1.793, 2.193], [-4.659, 4.483, 2.193], [-4.659, -2.69, 2.781], [-6.212, 0.0, 2.781], [-3.106, 0.0, 2.781], [-4.659, 2.69, 2.781], [0.0, 0.0, 2.781], [-1.553, 2.69, 2.781], [-3.106, 5.38, 2.781], [-4.659, -2.69, 4.675], [-6.212, 0.001, 4.674], [-3.109, -0.001, 4.676], [-4.659, 2.693, 4.677], [-0.001, -0.0, 4.674], [-1.551, 2.688, 4.676], [-3.106, 5.38, 4.674], [-6.208, -3.588, 5.276], [-1.553, 4.483, 5.271], [-4.664, -0.899, 5.276], [-6.213, 1.794, 5.271], [-1.554, -0.897, 5.271], [-3.106, 1.793, 5.269], [-4.66, 4.488, 5.276], [-1.558, -0.898, 7.164], [-3.107, 1.793, 7.162], [-6.212, 1.797, 7.164], [-1.551, 4.481, 7.164], [-4.658, 4.494, 7.173], [-6.204, -3.593, 7.173], [-4.67, -0.9, 7.173], [-4.66, 2.699, 7.75], [-3.114, -0.005, 7.751], [-1.546, 2.686, 7.75], [-1.558, 8.059, 7.768], [-6.22, 0.009, 7.768], [-3.096, 5.382, 7.768], [-4.66, -2.689, 7.788], [-4.646, 2.708, 9.641], [-1.546, 2.668, 9.642], [-3.13, 0.004, 9.642], [-1.575, 8.036, 9.66], [-6.233, 0.035, 9.661], [-3.068, 5.379, 9.66], [-4.66, -2.69, 9.705], [-3.108, 1.794, 10.178], [-4.59, 4.488, 10.286], [-4.699, -0.837, 10.289], [-6.215, 1.844, 10.296], [-6.245, -3.649, 10.288], [-1.511, 4.459, 10.297], [-1.597, -0.923, 10.3], [-5.791, 2.6, 12.012], [-2.475, -0.929, 12.012], [-1.562, 6.277, 12.029], [-1.077, 3.71, 12.012], [-3.114, 1.794, 12.014], [-0.482, 1.024, 12.027], [-3.765, 4.458, 12.027], [-5.095, -0.101, 12.028], [-4.669, -2.689, 12.202], [-4.66, 1.464, 13.07], [-2.626, 3.297, 13.069], [-2.057, 0.618, 13.069], [-7.279, 2.395, 13.099], [-3.108, 5.955, 13.1], [-6.723, -0.281, 13.1], [-5.228, 4.154, 13.148], [-4.103, -1.218, 13.15], [-6.227, -2.937, 13.149], [-6.213, 1.206, 14.078], [-4.16, 2.942, 14.068], [-3.587, 0.314, 14.069], [-1.056, -0.596, 14.076], [-1.599, 2.124, 14.067], [-2.075, 4.771, 14.077], [-5.236, -4.181, 14.116], [-3.092, -2.436, 14.117], [-5.676, -1.452, 14.117], [-2.076, 4.78, 16.102], [-4.157, 2.974, 16.098], [-1.577, 2.107, 16.097], [-6.219, 1.202, 16.103], [-3.617, 0.301, 16.099], [-1.05, -0.598, 16.101], [-5.691, -1.478, 16.124], [-3.109, -2.41, 16.123], [-5.207, -4.178, 16.122], [-2.083, 4.786, 18.113], [-4.153, 2.991, 18.111], [-1.564, 2.095, 18.107], [-6.222, 1.197, 18.115], [-3.638, 0.294, 18.112], [-1.047, -0.599, 18.111], [-5.705, -1.494, 18.125], [-3.121, -2.392, 18.124], [-5.183, -4.182, 18.122], [-1.562, 6.276, 19.114], [-3.635, 4.483, 19.114], [-1.05, 3.589, 19.112], [-5.702, 2.69, 19.116], [-3.12, 1.792, 19.107], [-0.529, 0.897, 19.106], [-5.189, 0.0, 19.12], [-2.601, -0.898, 19.114], [-4.67, -2.687, 19.123], [-7.256, 2.392, 20.107], [-3.116, 5.978, 20.114], [-6.744, -0.298, 20.121], [-5.186, 4.184, 20.118], [-2.602, 3.282, 20.107], [-6.23, -2.987, 20.107], [-4.666, 1.492, 20.119], [-2.082, 0.596, 20.099], [-4.155, -1.193, 20.123]]}}, {"contact_face": "(0001)", "contact_strains_percent": [-4.8, -4.8], "area_angstrom2": 25.1, "formula": "Al30Co12N27O25Pd8", "electron_barrier_eV": 3.78, "hole_barrier_eV": 1.83, "interface_energy_J_per_m2": -3.85, "rough_electron_barrier_at_the_opposite_face_eV": 4.31, "k_mesh": [6, 6, 1], "largest_force_eV_per_angstrom": 0.181, "relaxation_settled": true, "thickest_mixed_layer_angstrom": 0.0, "contact_atoms": 45, "contact_atoms_over_3.6_angstrom_from_the_semiconductors": 29, "structure_from_the_learned_potential": {"lattice_angstrom": [[0.0, 5.38, 0.0], [-4.659, -2.69, 0.0], [-0.011, 0.898, 40.667]], "species": ["O", "O", "O", "O", "Co", "Co", "Co", "Co", "O", "O", "O", "O", "O", "Al", "Al", "Al", "N", "N", "N", "Al", "Al", "Al", "N", "N", "N", "Al", "Al", "Al", "N", "N", "N", "Al", "Al", "Al", "N", "N", "N", "Al", "Al", "Al", "N", "N", "N", "Al", "Al", "Al", "N", "N", "N", "Al", "Al", "Al", "N", "N", "N", "Al", "Al", "Al", "N", "N", "N", "Al", "Al", "Al", "N", "N", "N", "Al", "Al", "Al", "O", "O", "O", "O", "Co", "Co", "Co", "Co", "O", "O", "O", "O", "Pd", "Pd", "Pd", "Pd", "O", "O", "O", "O", "Co", "Co", "Co", "Co", "O", "O", "O", "O", "Pd", "Pd", "Pd", "Pd"], "cartesian_positions_angstrom": [[-1.549, 2.688, -16.515], [-3.929, -1.428, -16.437], [-1.469, -0.003, -16.423], [-3.921, 1.416, -16.427], [-3.114, -0.012, -15.693], [-3.025, 2.694, -15.405], [-0.807, 1.414, -15.406], [-0.806, 3.959, -15.405], [-4.652, 2.689, -14.286], [-1.554, 2.683, -14.175], [-3.106, 1.696, -12.419], [-1.631, -0.854, -12.421], [-4.58, -0.855, -12.419], [-4.658, 2.686, -12.347], [-1.554, 2.685, -12.253], [-3.106, -0.005, -11.93], [-4.659, 2.686, -10.319], [-1.553, 2.687, -10.301], [-3.106, -0.003, -10.116], [-0.03, 1.765, -9.661], [-1.518, 4.466, -9.659], [-3.113, 1.828, -9.66], [-1.537, 4.473, -7.759], [-0.014, 1.782, -7.76], [-3.107, 1.809, -7.759], [-3.105, -0.002, -7.202], [-1.553, 2.688, -7.16], [-4.659, 2.689, -7.157], [-3.106, -0.001, -5.286], [0.0, -0.002, -5.263], [-1.553, 2.689, -5.265], [0.002, 1.794, -4.682], [-1.556, 4.483, -4.682], [-3.106, 1.788, -4.682], [0.0, 1.793, -2.781], [-1.553, 4.483, -2.781], [-3.106, 1.793, -2.781], [-3.106, 0.0, -2.193], [0.0, 0.0, -2.193], [-1.553, 2.69, -2.193], [-3.106, 0.0, -0.294], [0.0, 0.0, -0.294], [-1.553, 2.69, -0.294], [0.0, 1.793, 0.294], [-1.553, 4.483, 0.294], [-3.106, 1.793, 0.294], [0.0, 1.793, 2.193], [-1.553, 4.483, 2.193], [-3.106, 1.793, 2.193], [-3.106, 0.0, 2.781], [0.0, 0.0, 2.781], [-1.553, 2.69, 2.781], [-3.107, 0.0, 4.682], [-0.0, -0.0, 4.682], [-1.553, 2.69, 4.682], [-0.0, 1.792, 5.276], [-1.554, 4.484, 5.276], [-3.106, 1.794, 5.276], [-3.103, 1.797, 7.173], [-0.0, 1.791, 7.173], [-1.557, -0.893, 7.173], [-3.112, 0.005, 7.77], [-0.0, 5.375, 7.77], [-1.548, 2.695, 7.77], [-3.123, 0.011, 9.668], [-4.659, 2.674, 9.668], [-1.538, 2.702, 9.668], [-0.003, 1.774, 10.286], [-3.088, 1.804, 10.286], [-1.572, -0.881, 10.286], [0.001, 3.587, 12.045], [-2.231, -0.501, 12.047], [-2.426, 2.186, 12.047], [-0.002, 1.011, 12.047], [-1.553, 0.898, 13.116], [-3.86, -0.428, 13.126], [-1.547, 3.558, 13.126], [-3.911, 2.253, 13.127], [-3.106, -1.792, 14.129], [-0.759, 2.23, 14.129], [-3.104, 0.919, 14.129], [-0.796, -0.456, 14.129], [-0.772, 2.236, 16.142], [-3.106, 0.902, 16.141], [-0.784, -0.452, 16.142], [-3.107, -1.794, 16.14], [-0.782, 2.238, 18.143], [-3.111, 0.893, 18.142], [-0.781, -0.45, 18.143], [-3.112, -1.796, 18.143], [-4.663, 0.893, 19.157], [-2.336, 2.237, 19.157], [-4.665, -1.797, 19.162], [-2.336, -0.451, 19.157], [-3.886, 2.236, 20.176], [-1.558, 3.583, 20.166], [-3.886, -0.448, 20.174], [-1.562, 0.894, 20.176], [-1.551, 0.892, 22.185], [-3.892, -0.46, 22.178], [-1.557, 3.582, 22.147], [-3.891, 2.244, 22.183]]}, "structure_relaxed_in_r2scan": {"lattice_angstrom": [[0.0, 5.38, 0.0], [-4.659, -2.69, 0.0], [-0.045, 0.847, 40.666]], "species": ["O", "O", "O", "O", "Co", "Co", "Co", "Co", "O", "O", "O", "O", "O", "Al", "Al", "Al", "N", "N", "N", "Al", "Al", "Al", "N", "N", "N", "Al", "Al", "Al", "N", "N", "N", "Al", "Al", "Al", "N", "N", "N", "Al", "Al", "Al", "N", "N", "N", "Al", "Al", "Al", "N", "N", "N", "Al", "Al", "Al", "N", "N", "N", "Al", "Al", "Al", "N", "N", "N", "Al", "Al", "Al", "N", "N", "N", "Al", "Al", "Al", "O", "O", "O", "O", "Co", "Co", "Co", "Co", "O", "O", "O", "O", "Pd", "Pd", "Pd", "Pd", "O", "O", "O", "O", "Co", "Co", "Co", "Co", "O", "O", "O", "O", "Pd", "Pd", "Pd", "Pd"], "cartesian_positions_angstrom": [[-1.483, 2.762, -16.472], [-3.889, -1.388, -16.516], [-1.492, 0.049, -16.358], [-3.828, 1.441, -16.385], [-3.133, -0.032, -15.659], [-2.984, 2.852, -15.393], [-0.674, 1.505, -15.392], [-0.721, 3.998, -15.374], [-4.588, 2.759, -14.302], [-1.622, 2.568, -14.161], [-3.135, 1.682, -12.392], [-1.631, -0.864, -12.455], [-4.594, -0.863, -12.397], [-4.664, 2.684, -12.341], [-1.57, 2.667, -12.262], [-3.111, -0.021, -11.938], [-4.675, 2.679, -10.313], [-1.566, 2.682, -10.3], [-3.11, -0.016, -10.119], [-0.039, 1.76, -9.664], [-1.527, 4.458, -9.654], [-3.124, 1.818, -9.666], [-1.545, 4.467, -7.752], [-0.021, 1.778, -7.758], [-3.114, 1.802, -7.758], [-3.113, -0.007, -7.201], [-1.56, 2.681, -7.161], [-4.665, 2.683, -7.16], [-3.11, -0.004, -5.284], [-0.003, -0.004, -5.261], [-1.557, 2.685, -5.262], [-0.0, 1.792, -4.684], [-1.559, 4.481, -4.685], [-3.109, 1.786, -4.684], [0.0, 1.793, -2.781], [-1.553, 4.483, -2.781], [-3.106, 1.793, -2.781], [-3.106, 0.0, -2.193], [0.0, 0.0, -2.193], [-1.553, 2.69, -2.193], [-3.106, 0.0, -0.294], [0.0, 0.0, -0.294], [-1.553, 2.69, -0.294], [0.0, 1.793, 0.294], [-1.553, 4.483, 0.294], [-3.106, 1.793, 0.294], [0.0, 1.793, 2.193], [-1.553, 4.483, 2.193], [-3.106, 1.793, 2.193], [-3.106, 0.0, 2.781], [0.0, 0.0, 2.781], [-1.553, 2.69, 2.781], [-3.106, 0.001, 4.681], [0.0, -0.0, 4.681], [-1.552, 2.69, 4.681], [0.0, 1.792, 5.269], [-1.554, 4.484, 5.269], [-3.105, 1.794, 5.269], [-3.102, 1.796, 7.169], [-0.0, 1.79, 7.169], [-1.557, -0.894, 7.169], [-3.111, 0.004, 7.758], [0.0, 5.374, 7.758], [-1.548, 2.694, 7.758], [-3.122, 0.009, 9.658], [-4.658, 2.673, 9.658], [-1.538, 2.7, 9.658], [-0.001, 1.774, 10.27], [-3.088, 1.803, 10.27], [-1.57, -0.885, 10.27], [-0.0, 3.588, 12.042], [-2.237, -0.5, 12.039], [-2.423, 2.189, 12.039], [-0.001, 1.006, 12.039], [-1.553, 0.898, 13.11], [-3.866, -0.43, 13.12], [-1.548, 3.565, 13.12], [-3.906, 2.25, 13.12], [-3.106, -1.791, 14.123], [-0.765, 2.234, 14.124], [-3.104, 0.913, 14.124], [-0.791, -0.452, 14.124], [-0.773, 2.238, 16.14], [-3.107, 0.903, 16.14], [-0.783, -0.45, 16.14], [-3.107, -1.794, 16.139], [-0.781, 2.238, 18.148], [-3.108, 0.895, 18.147], [-0.779, -0.449, 18.148], [-3.109, -1.797, 18.147], [-4.662, 0.896, 19.164], [-2.334, 2.238, 19.172], [-4.663, -1.796, 19.169], [-2.332, -0.449, 19.165], [-3.884, 2.237, 20.194], [-1.556, 3.584, 20.186], [-3.884, -0.448, 20.171], [-1.558, 0.895, 20.2], [-1.557, 0.893, 22.24], [-3.895, -0.468, 22.169], [-1.544, 3.594, 22.192], [-3.882, 2.245, 22.23]]}}], "notes_on_the_results": {"notes": ["a negative interface energy may mean that the two crystals gain by reacting, or may come from where a free chemical potential was put in its range. The barrier is that of the arrangements found, and another search could give a different one", "the search could add or remove atoms at the chemical potentials given, as if from a reservoir, and the interface energy includes what that gained; had the two crystals been their only source, with pure elements left over, the same cells would give −0.11 J/m², or less if those elements reacted in turn"]}, "run_times": ["structure search with the learned potential PET-MAD, 2 runs (102 to 214 atoms): 467 to 854 s each on 16 vCPUs (Intel Xeon).", "r²SCAN relaxation in our DFT code, 2 runs (102 to 214 atoms): 193 to 316 s each on 16 vCPUs (AMD EPYC, Intel Xeon).", "r²SCAN single point in our DFT code (214 atoms): 992 s on 16 vCPUs (AMD EPYC).", "r²SCAN single point in our DFT code (102 atoms): 137 s on 16 vCPUs (AMD EPYC)."]}